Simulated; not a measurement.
{"formula": "Y4Co2Zn3", "space_group": "P2/m", "property": "orbital make-up of the electronic states", "method": {"name": "r²SCAN, with Löwdin's projections of the states", "program": "our DFT code", "known_error": "In our tests on 61 crystals, our DFT code and VASP agreed within 0.05 eV on a centre and 1 point on a share nine times in ten, but another choice of orbitals often changes a share by 10 to 60% of itself, and typically moves a centre by 0.1 eV, or by 0.3 for an early metal's d and 0.7 for a metal's p."}, "notes": ["Our DFT code projects the states on free atoms' orbitals, made orthogonal by Löwdin's method, and our own script averages over energy, so counts and shares are approximate.", "A shell's centre is the mean energy of the middle 80% of its filled states, over all its element's atoms, and its marks are the means around their 10% and 90% points. Its count includes its share of the bonds, so a formally empty shell has one too.", "In our tests against measurement (in arXiv:1505.05245 and arXiv:2007.11150), r²SCAN put the d states of Zn and Cd 1.6 to 3.2 eV too high.", "Energies are from the Fermi level, and states are counted down to −12 eV, or −17 for Y 4d and Zn 3d. A shell may have gaps between its marks, so its centre is a mean and needn't be a level. Weight in a distant band can pull a mark far out, and the centre too.", "Densities of states are of both spins, and are converged to about 5%, except beside narrow peaks and in dips. Those at the Fermi level are averaged over about 0.1 eV, so beside a steep edge they take in its tail.", "The rest of the states lies in shells that aren't named, such as most elements' outer s, or in no orbital, as between the atoms. Most metals' empty p shells aren't projected on, so their neighbours' counts and shares take in part of that weight.", "The d shell of Y is wide enough to take in part of the neighbours' states, so its weight in the filled states and at the Fermi level can be too high.", "The remaining notes are on the crystal's structure and ground state.", "r²SCAN puts the magnetic metals Cr, Fe and Co too low in energy beside many of their compounds, so one that has been made can seem unstable, most of all where that element is among its competing phases.", "r²SCAN can give a metal moments that are too large, or that the real one lacks, and can choose the wrong order."], "values": {"filled_shells": {"Y 4d": {"electrons_per_atom": 2.5, "centre_eV": -1.79, "lower_mark_eV": -4.4, "upper_mark_eV": -0.3}, "Co 3d": {"electrons_per_atom": 7.9, "centre_eV": -1.92, "lower_mark_eV": -3.2, "upper_mark_eV": -0.8}, "Zn 3d": {"electrons_per_atom": 9.9, "centre_eV": -7.12, "lower_mark_eV": -7.3, "upper_mark_eV": -6.9}}, "states_at_the_fermi_level_per_eV_per_atom": 0.6, "mean_states_per_eV_per_atom_in_ranges_from_the_fermi_level": {"−1.5 to 0 eV": 0.88, "−0.3 to 0 eV": 0.71, "0 to 0.3 eV": 0.61, "0 to 1.5 eV": 0.66}, "shares_at_the_fermi_level_percent": {"Y 4d": 54, "Co 3d": 18, "the rest": 28}, "states_at_the_fermi_level_per_eV_per_atom_of_its_element": {"Y 4d": 0.73, "Co 3d": 0.47, "Zn 3d": 0.008}}, "structure": {"cell": {"a": 7.076, "b": 3.56, "c": 7.682, "beta": 106.11}, "sites": [["Y", "2m", 0.0797, 0, 0.7188], ["Y", "2m", 0.3895, 0, 0.2098], ["Co", "2n", 0.346, 0.5, 0.9018], ["Zn", "1b", 0, 0.5, 0], ["Zn", "2n", 0.3075, 0.5, 0.5218]], "relaxed_in": "r²SCAN", "starting_structure": "a calculated one from the Open Quantum Materials Database"}, "ground_state": {"method": "r²SCAN", "program": "our DFT code", "energy_above_hull_meV_per_atom": 59, "magnetic_order": "ferromagnetic"}, "notes_on_the_results": {"notes": ["Within 1.5 eV of the Fermi level the density of states, per eV and atom and averaged over about 0.1 eV, is highest (1.33) at the lower end of that range. Within 1.5 eV of the Fermi level it is lowest (0.56) at +0.05 eV."]}, "run_times": {"this_property": ["Our DFT code, r²SCAN single point with density of states (9 atoms, 300 k-points, 1,620-point k-mesh for the density of states, spin-polarised): 86 s on 16 vCPUs (AMD EPYC)."]}}